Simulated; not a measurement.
{"formula": "Cs3LiFeO4", "space_group": "Cc", "property": "relaxed structure and formation energy", "method": {"name": "r²SCAN+U (U = 2.5 eV on Fe)", "program": "dft", "known_error": "On oxides and halides with a U in our tests, it missed measured formation enthalpies by 0.03 eV per atom and volumes by 1% on average. Its competing phases and elements may have used any of our builds. Put on one zero, their energies agreed within 0.13 meV per atom in nine of ten, but about one magnetic run in fifty ended in another state."}, "notes": ["The hull is built from a list of measured and predicted phases of these elements, in the same method. Most of those were relaxed by a learned potential and then loosely by DFT, which in a few left the potential's cell as it was.", "The energies of the metals with a U, and of O₂, F₂ and Cl₂, each have a shift that is fitted to measured formation enthalpies.", "A label such as Cs1 counts that element's sites, in the structure's order.", "The formation energy is relative to bcc Cs, bcc Li, Fe's fitted energy and O₂'s fitted energy.", "Our list of phases has no other structure of this formula, so none was compared.", "In our tests on oxides, the gap in r²SCAN with a U missed measured ones by 0.5 eV on average, and was about as often too wide as too narrow.", "r²SCAN+U can choose the wrong magnetic order, or give one to a crystal that really has none."], "caution": "Some of these results are doubtful; see the notes after them.", "values": {"formation_energy_eV_per_atom": -1.624, "energy_above_hull_meV_per_atom": 10, "band_gap_eV": 1.45, "gap_is_direct": false, "least_direct_gap_eV": 1.46, "density_g_per_cm3": 4.71, "volume_Å3_per_atom": 20.56, "magnetic_order": "antiferromagnetic", "kind_of_order_is_decided_in_this_method": true, "net_moment_μB_per_formula_unit": 0.0, "dimensions_of_bonding": 3, "is_polar": true, "nearest_neighbours_Å": {"Fe–O": 1.8, "Li–O": 1.96, "Cs–O": 2.83}, "neighbours": {"Cs1": "7 O at 2.85 to 3.88 Å, 2 Li at 3.23 and 3.57 Å, 1 Fe at 3.49 Å and 6 Cs at 3.67 to 4.00 Å [1 more O at 4.25 Å]", "Cs2": "7 O at 2.83 to 3.63 Å, 1 Li at 3.13 Å and 1 Fe at 3.49 Å [1 more O at 4.34 Å]", "Cs3": "5 O at 2.91 to 3.19 Å [3 more O at 3.74 to 3.84 Å]", "Li": "4 O at 1.96 to 2.06 Å [LiO₄, with angles of 82 to 137°]", "Fe": "4 O (2 at 1.80 and 2 at 1.81 Å) [FeO₄, with angles of 94 to 135°]", "O1": "1 Fe at 1.80 Å, 1 Li at 2.00 Å and 5 Cs (1 at 2.83 and 4 at 3.19 to 3.63 Å)", "O2": "1 Fe at 1.81 Å, 1 Li at 2.06 Å and 4 Cs at 2.85 to 3.15 Å", "O3": "1 Fe at 1.80 Å, 1 Li at 1.96 Å and 4 Cs (2 at 2.87 to 2.91 and 2 at 3.30 to 3.59 Å)", "O4": "1 Fe at 1.81 Å, 1 Li at 2.04 Å and 6 Cs (3 at 2.98 to 3.06 and 3 at 3.56 to 3.88 Å)"}, "shortest_distances_of_other_pairs_Å": {"Li–Fe": 2.68, "Cs–Cs": 3.66}, "lowest_mixture_of_other_formulas": [{"formula": "Cs6Fe2O7", "space_group": "P2_1/c", "share_of_atoms": 0.833, "formation_energy_eV_per_atom": -1.554, "structure_is_by_analogy": true}, {"formula": "Li2O", "space_group": "Fm-3m", "share_of_atoms": 0.167, "formation_energy_eV_per_atom": -2.031, "structure_is_from": "the Materials Project"}], "energy_above_that_mixture_meV_per_atom": 10}, "structure": {"cell": {"a": 10.673, "b": 10.674, "c": 6.787, "beta": 106.77}, "sites": [["Cs", "4a", 0, 0.0879, 0], ["Cs", "4a", 0.1426, 0.3811, 0.3361], ["Cs", "4a", 0.3383, 0.0706, 0.4234], ["Li", "4a", 0.4769, 0.2589, 0.0805], ["Fe", "4a", 0.2302, 0.2571, 0.8334], ["O", "4a", 0.0904, 0.3591, 0.784], ["O", "4a", 0.1425, 0.1318, 0.6704], ["O", "4a", 0.2995, 0.2631, 0.109], ["O", "4a", 0.3841, 0.2599, 0.7723]], "relaxed_in": "r²SCAN+U (U = 2.5 eV on Fe)", "before_relaxation": {"source": "a guess, made by putting other elements into another crystal's structure, and relaxing or resizing it with learned potentials", "space_group": "Cc", "cell": {"a": 10.466, "b": 10.86, "c": 6.705, "beta": 106.2}, "sites": [["Cs", "4a", 0, 0.0842, 0], ["Cs", "4a", 0.1402, 0.3961, 0.3477], ["Cs", "4a", 0.3343, 0.0887, 0.4052], ["Li", "4a", 0.4873, 0.2711, 0.0847], ["Fe", "4a", 0.2383, 0.2603, 0.8427], ["O", "4a", 0.0875, 0.3471, 0.7902], ["O", "4a", 0.1581, 0.1317, 0.689], ["O", "4a", 0.3097, 0.3037, 0.1077], ["O", "4a", 0.3944, 0.2551, 0.7817]]}}, "notes_on_the_results": {"notes": ["DFT reaches this structure both by itself and after a learned potential has taken the relaxation's first steps. No distortion of lower symmetry was looked for, except any that an order of spins or orbitals brings, so the crystal may be unstable against one.", "The crystal's relaxation moved far from the starting structure.", "Through its 4 O, Li shares edges with 2 Fe. Through its 4 O, Fe shares edges with 2 Li. That count leaves out Cs.", "Occupations of the d shells' natural orbitals, out of 1 for each spin, with U = 2.5 eV on Fe: Fe, majority 0.99 × 4, 0.67 and minority 0.38, 0.29, 0.26, 0.21, 0.18.", "The electrons with a U may settle in several states, and this is the lowest that a search found in this cell.", "The band gap is indirect, from the zone-boundary point k = (1, 0, −0.5) to the zone-boundary point k = (0.5, 0.5, −0.5). The least direct gap lies at the zone-boundary point k = (0.5, 0.5, −0.5). Here k is in the reciprocal axes of the conventional cell."]}, "run_times": {"relaxation_and_ground_state": ["The learned potential PET-OMat, first guess at the structure, which DFT may not use (18 atoms): 12 s on 4 vCPUs (Intel Xeon).", "r²SCAN+U single point, 13 runs (18 atoms): from 13 s (18 k-points, light settings) to 44 s (30 k-points, spin-polarised) on 4 vCPUs (Intel Xeon), summing to 7.2 min.", "r²SCAN+U single point, 9 runs (spin-polarised): from 16 s (36 atoms, 12 k-points, light settings) to 72 s (18 atoms, 120 k-points) on 16 vCPUs (Intel Xeon), summing to 4.3 min.", "r²SCAN+U search for the lowest filling of the orbitals, 3 runs (18 atoms, spin-polarised, light settings): from 29 s to 58 s (both of those: 9 k-points) on 4 vCPUs (Intel Xeon), summing to 2.3 min.", "r²SCAN+U relaxation, 2 runs (18 atoms, spin-polarised): 23 s (18 k-points, 6 steps) and 35 s (30 k-points, 7 steps) on 16 vCPUs (Intel Xeon).", "r²SCAN+U single point with band energies, 2 runs (18 atoms, 120 k-points, spin-polarised): 97 s (bands at 110 k-points) and 2.3 min (bands at 81 k-points) on 16 vCPUs (Intel Xeon).", "Together these used 3.1 vCPU-hours."]}}